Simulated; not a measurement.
{"material": "amorphous SiO₂/largely crystalline HfO₂ with an oxide layer of 50% Ge and 50% Nb", "family": "dipole layers between amorphous silica and largely crystalline hafnia", "design": {"dopant": "Nb", "codopant": "Ge", "share": 50}, "added_cations_1e14_per_cm2": {"Ge": 3.63, "Nb": 3.63}, "method": "Learned potentials made this structure. NEP89 quenched the two films, and PET-MAD relaxed them, and then, with every mass set to 25 u, melted the middle of the stack at 5000 K, held it at 3200 K for 4.5 ps, cooled it to 1400 K in 9 ps and then to 100 K, and relaxed it. r²SCAN at 500 eV (PAW, Γ point, dipole correction) then relaxed it for up to 12 steps, towards 0.12 eV/Å. Atoms tagged 0 stayed where the potentials put them, and those tagged 2 moved as one body. The undoped stacks' and crystalline oxides' values were calculated beforehand in the DFT code, with the same PAW files. A threshold shift is the vacuum step of a blank, which is the same stack with a layer of HfO₂, less this stack's.", "check_against_measurements": "This method missed its check: for six elements, differences between mean shifts were 0.32 V off, where 0.25 was allowed and predicting no change gives 0.44. That supports a large change's direction, and not its size. The other quantities are unchecked. No measured shift was compared for Ge. No measured shift was compared for Nb.", "limits": "There is no silicon channel, gate metal or fixed charge, and the layer was put at the interface by hand. The potentials have no explicit long-range electrostatics. PET-MAD's energies favour large dipoles more than r²SCAN's do, so it probably exaggerates differences between layers. The slab's free faces can set its gap. The melt's height is fixed by an assumed volume for each oxide, which the added thickness mostly repeats.", "note": "This is one small glass. Its step scatters from glass to glass by 0.6 to 1.2 V, depending on the layer, so only the mean of many is a prediction. A state's shares are as the DFT code divides it among the atoms, and another division would give other shares.", "zero_of_the_shifts": "The blank only adds HfO₂ to HfO₂, which should shift nothing, yet its vacuum step lies 0.26 ± 0.05 V from that of the stack with no layer, for an unknown cause. So the zero of these shifts is unsure by about that much, and those from the blank were mostly more negative than the measured ones. This layer's mean shift is negative from the blank and positive from the stack with no layer, so the calculation doesn't show which way it moves a threshold.", "threshold_shift_of_all_cells_V": {"mean": -0.135, "standard_error": 0.064, "cells": 125, "mean_from_the_stack_with_no_layer": 0.124}, "r2SCAN": {"vacuum_step_hafnia_less_silica_eV": -1.506, "slab_gap_eV": 3.168, "highest_filled_state_shares": {"O": 0.94, "Si": 0.0, "Hf": 0.05, "Nb": 0.0, "Ge": 0.0}, "lowest_empty_state_shares": {"O": 0.33, "Si": 0.0, "Hf": 0.02, "Nb": 0.62, "Ge": 0.03}, "threshold_shift_V": -0.352, "largest_force_left_eV_per_angstrom": 0.059, "dopants": {"Ge": {"effective_coordination_number": 4.33, "oxygen_bond_angstrom": 1.793, "share_of_its_oxygens_on_Si": 0.24, "share_of_its_oxygens_on_Hf": 0.59}, "Nb": {"effective_coordination_number": 4.77, "oxygen_bond_angstrom": 1.918, "share_of_its_oxygens_on_Si": 0.06, "share_of_its_oxygens_on_Hf": 0.61}}, "Si_O_Si_bridges": 45, "oxygens_on_one_Si": 6, "O_O_bonds": 0}, "structure_from_the_learned_potentials": {"cell_angstrom": [10.5, 10.5, 30.0], "elements": "O O Si O Si O O O O O Si Si O O O O O O O Si O O Si O O O O O Si O O O O Si O Si O Si O O Si O O O Si O O O Si O Si Si Si Si Si O O O O O O O O O Si Si Si Si O Si O Si Hf O O O Hf Hf O O O O O O Hf Hf O O O O O O O O O O O O O O O Hf Hf O O Hf Hf O O Hf Hf O O O Hf O O Hf Hf Hf O Hf O O O O O Hf O O Hf Hf O Hf O O O O Hf Hf O O Hf Hf Nb O Ge O O O Nb O O O O O Nb O Nb O Ge O O O O O O Ge Ge O", "tags": "00010011011110000011101100110101000001010110010010111111110011111000000011221221212122212111122122222211211112222122112211212112221121111212111211111111111111111111111111", "positions_angstrom": [[3.497, 2.172, 6.497], [4.709, 10.22, 8.824], [0.591, 2.062, 8.859], [7.435, 2.569, 9.494], [2.102, 1.363, 6.507], [1.678, 7.81, 5.399], [0.699, 2.025, 10.463], [3.362, 3.276, 11.256], [9.574, 1.588, 8.515], [8.595, 0.472, 10.715], [7.024, 4.042, 9.946], [9.696, 5.031, 11.435], [5.824, 4.129, 11.023], [1.025, 2.388, 5.841], [9.637, 4.157, 6.59], [4.038, 8.484, 6.051], [7.383, 0.137, 8.466], [5.687, 0.768, 6.657], [4.936, 7.819, 11.007], [4.312, 4.553, 11.361], [10.47, 5.88, 10.304], [10.448, 8.305, 9.132], [4.612, 0.992, 9.786], [8.316, 4.553, 10.777], [1.365, 6.654, 7.779], [8.922, 6.267, 8.21], [8.52, 7.514, 10.756], [2.372, 7.864, 10.051], [2.509, 8.99, 6.157], [6.834, 7.377, 12.918], [2.26, 10.498, 5.632], [3.288, 0.853, 10.722], [4.19, 7.248, 8.428], [8.236, 1.189, 9.334], [9.948, 6.637, 5.864], [6.011, 10.142, 7.798], [7.526, 5.428, 6.17], [3.846, 7.185, 9.99], [5.747, 3.474, 6.572], [5.846, 2.53, 19.465], [4.978, 2.168, 7.111], [9.425, 5.998, 12.75], [0.052, 3.858, 12.167], [4.911, 2.234, 8.754], [9.001, 5.64, 6.718], [4.226, 7.55, 13.539], [5.216, 6.1, 6.532], [1.629, 1.094, 8.055], [0.454, 2.281, 12.041], [0.963, 3.523, 8.219], [3.448, 6.167, 13.807], [9.516, 7.021, 9.562], [5.775, 0.677, 12.464], [3.241, 1.866, 12.011], [5.407, 8.068, 12.554], [3.712, 5.622, 10.34], [4.204, 5.065, 12.887], [1.838, 1.877, 12.795], [6.573, 4.87, 8.624], [2.074, 9.091, 7.71], [9.506, 7.557, 14.493], [5.82, 0.947, 10.865], [9.843, 1.374, 12.753], [4.507, 1.568, 13.008], [8.636, 0.394, 12.319], [6.244, 4.941, 7.017], [4.938, 7.596, 7.059], [1.471, 7.997, 8.705], [6.199, 8.6, 7.332], [1.042, 6.544, 6.18], [1.518, 5.007, 5.897], [0.704, 3.779, 6.616], [9.906, 9.142, 20.276], [3.857, 5.642, 15.323], [6.335, 6.55, 22.786], [9.835, 4.027, 22.596], [6.449, 4.37, 20.223], [8.085, 5.434, 23.078], [8.081, 9.313, 24.532], [8.297, 10.358, 20.986], [6.335, 4.025, 22.594], [8.078, 5.297, 20.981], [2.835, 6.549, 22.788], [8.055, 2.025, 17.783], [4.584, 5.435, 23.078], [1.083, 0.187, 23.064], [8.088, 6.874, 24.598], [8.208, 2.883, 20.521], [9.834, 1.306, 22.778], [7.608, 10.246, 16.321], [8.422, 7.79, 20.574], [0.97, 4.083, 15.282], [3.126, 2.478, 19.37], [4.582, 9.314, 24.536], [4.585, 6.874, 24.601], [1.037, 5.24, 21.008], [6.332, 9.278, 22.582], [4.583, 4.06, 24.547], [9.835, 6.552, 22.776], [4.582, 1.619, 24.593], [9.835, 9.28, 22.58], [6.335, 8.024, 24.168], [4.449, 7.02, 18.567], [6.324, 6.574, 19.501], [2.835, 9.275, 22.582], [8.252, 6.757, 18.705], [9.81, 4.225, 20.525], [0.754, 2.828, 20.279], [0.643, 1.954, 17.292], [1.083, 5.435, 23.077], [9.835, 8.022, 24.163], [1.085, 4.061, 24.549], [1.084, 1.618, 24.595], [9.722, 0.406, 18.842], [2.835, 8.024, 24.169], [2.834, 1.301, 22.776], [9.009, 2.147, 15.552], [2.714, 9.104, 20.3], [9.834, 2.768, 24.176], [6.334, 2.767, 24.174], [4.801, 5.023, 17.871], [1.206, 1.285, 19.184], [8.083, 4.06, 24.55], [1.65, 4.566, 18.07], [2.833, 4.025, 22.593], [2.675, 8.05, 18.354], [3.963, 0.24, 20.941], [4.583, 0.185, 23.062], [1.08, 6.873, 24.598], [6.334, 1.302, 22.78], [7.707, 1.258, 19.623], [2.697, 4.214, 20.385], [8.084, 1.618, 24.596], [1.151, 6.659, 18.632], [1.043, 10.474, 20.801], [7.328, 9.018, 18.678], [2.948, 5.98, 19.514], [1.083, 9.313, 24.535], [0.133, 5.785, 14.628], [8.084, 0.188, 23.063], [5.282, 0.368, 17.649], [1.862, 6.254, 13.699], [6.597, 8.682, 20.574], [2.834, 2.767, 24.172], [9.208, 0.744, 16.71], [6.221, 3.573, 15.732], [6.328, 9.471, 17.285], [5.301, 8.102, 17.056], [2.778, 0.058, 18.787], [8.927, 4.849, 15.63], [4.532, 4.223, 16.292], [10.008, 8.097, 18.451], [9.863, 5.555, 18.988], [0.515, 6.793, 16.441], [4.599, 8.256, 20.213], [8.893, 9.38, 12.776], [7.947, 3.662, 16.546], [1.064, 7.91, 20.426], [4.505, 1.039, 19.297], [10.227, 9.718, 16.181], [1.486, 3.43, 16.766], [4.624, 4.778, 20.936], [5.475, 9.648, 12.814], [7.556, 4.641, 18.152], [8.163, 7.351, 16.807], [3.212, 2.936, 16.438], [7.266, 1.01, 12.985], [8.556, 7.658, 12.627], [9.684, 8.029, 16.264], [6.096, 0.133, 20.074]]}, "structure_after_r2SCAN": {"cell_angstrom": [10.5, 10.5, 30.0], "elements": "O O Si O Si O O O O O Si Si O O O O O O O Si O O Si O O O O O Si O O O O Si O Si O Si O O Si O O O Si O O O Si O Si Si Si Si Si O O O O O O O O O Si Si Si Si O Si O Si Hf O O O Hf Hf O O O O O O Hf Hf O O O O O O O O O O O O O O O Hf Hf O O Hf Hf O O Hf Hf O O O Hf O O Hf Hf Hf O Hf O O O O O Hf O O Hf Hf O Hf O O O O Hf Hf O O Hf Hf Nb O Ge O O O Nb O O O O O Nb O Nb O Ge O O O O O O Ge Ge O", "tags": "00010011011110000011101100110101000001010110010010111111110011111000000011221221212122212111122122222211211112222122112211212112221121111212111211111111111111111111111111", "positions_angstrom": [[3.497, 2.172, 6.497], [4.709, 10.22, 8.824], [0.591, 2.062, 8.859], [7.388, 2.543, 9.482], [2.102, 1.363, 6.507], [1.678, 7.81, 5.399], [0.726, 2.015, 10.457], [3.388, 3.394, 11.257], [9.574, 1.588, 8.515], [8.632, 0.516, 10.71], [7.015, 4.025, 9.934], [9.7, 5.012, 11.363], [5.875, 4.166, 11.08], [1.025, 2.388, 5.841], [9.637, 4.157, 6.59], [4.038, 8.484, 6.051], [7.383, 0.137, 8.466], [5.687, 0.768, 6.657], [4.96, 8.124, 10.926], [4.38, 4.628, 11.466], [10.486, 5.904, 10.281], [10.448, 8.305, 9.132], [4.622, 0.994, 9.783], [8.364, 4.509, 10.662], [1.365, 6.654, 7.779], [8.922, 6.267, 8.21], [8.514, 7.543, 10.733], [2.378, 7.907, 10.047], [2.509, 8.99, 6.157], [6.768, 7.399, 12.832], [2.26, 10.498, 5.632], [3.298, 0.944, 10.714], [4.19, 7.248, 8.428], [8.236, 1.189, 9.334], [9.948, 6.637, 5.864], [6.011, 10.142, 7.798], [7.526, 5.428, 6.17], [3.89, 7.325, 10.005], [5.747, 3.474, 6.572], [5.545, 2.588, 19.035], [4.978, 2.168, 7.111], [9.316, 5.944, 12.655], [0.067, 3.865, 12.11], [4.911, 2.234, 8.754], [9.001, 5.64, 6.718], [4.157, 7.628, 13.374], [5.216, 6.1, 6.532], [1.629, 1.094, 8.055], [0.485, 2.291, 12.03], [0.963, 3.523, 8.219], [3.368, 6.281, 13.734], [9.513, 7.033, 9.551], [5.797, 0.761, 12.472], [3.268, 1.967, 11.988], [5.4, 8.202, 12.503], [3.856, 5.812, 10.542], [4.214, 5.055, 13.035], [1.879, 1.954, 12.788], [6.573, 4.87, 8.624], [2.074, 9.091, 7.71], [9.437, 7.618, 14.234], [5.825, 0.902, 10.859], [9.898, 1.36, 12.75], [4.541, 1.681, 12.976], [8.621, 0.474, 12.308], [6.244, 4.941, 7.017], [4.938, 7.596, 7.059], [1.471, 7.997, 8.705], [6.199, 8.6, 7.332], [1.042, 6.544, 6.18], [1.518, 5.007, 5.897], [0.704, 3.779, 6.616], [9.574, 9.233, 19.891], [3.588, 5.895, 15.337], [5.997, 6.634, 22.383], [9.497, 4.111, 22.193], [6.096, 4.456, 19.787], [7.747, 5.518, 22.675], [7.743, 9.398, 24.129], [7.962, 10.447, 20.582], [5.997, 4.109, 22.191], [7.728, 5.38, 20.572], [2.497, 6.633, 22.385], [7.903, 2.206, 17.452], [4.246, 5.519, 22.675], [0.745, 0.271, 22.661], [7.75, 6.959, 24.195], [7.87, 2.962, 20.156], [9.496, 1.39, 22.375], [7.347, 10.388, 16.037], [8.114, 7.87, 20.175], [0.866, 4.089, 14.951], [2.798, 2.522, 19.035], [4.244, 9.398, 24.133], [4.247, 6.958, 24.198], [0.71, 5.344, 20.581], [5.994, 9.362, 22.18], [4.245, 4.145, 24.144], [9.497, 6.636, 22.373], [4.245, 1.703, 24.19], [9.497, 9.365, 22.178], [5.998, 8.108, 23.766], [4.136, 7.092, 18.152], [5.991, 6.664, 19.124], [2.497, 9.359, 22.179], [7.91, 6.835, 18.303], [9.463, 4.317, 20.132], [0.41, 2.916, 19.916], [0.432, 1.976, 16.927], [0.746, 5.519, 22.674], [9.497, 8.106, 23.76], [0.747, 4.145, 24.146], [0.746, 1.702, 24.192], [9.426, 0.471, 18.465], [2.497, 8.108, 23.766], [2.496, 1.386, 22.374], [8.775, 2.247, 15.207], [2.406, 9.174, 19.911], [9.497, 2.852, 23.773], [5.996, 2.851, 23.772], [4.613, 4.978, 17.682], [0.917, 1.371, 18.852], [7.745, 4.144, 24.148], [1.35, 4.572, 17.776], [2.495, 4.109, 22.19], [2.366, 8.127, 18.001], [3.672, 0.311, 20.548], [4.245, 0.27, 22.659], [0.742, 6.958, 24.195], [5.996, 1.386, 22.377], [7.398, 1.364, 19.227], [2.37, 4.281, 19.989], [7.746, 1.703, 24.194], [0.855, 6.702, 18.337], [0.729, 10.553, 20.429], [7.01, 9.027, 18.281], [2.668, 6.051, 19.123], [0.745, 9.397, 24.132], [0.069, 5.827, 14.39], [7.746, 0.272, 22.66], [4.947, 0.405, 17.232], [1.796, 6.334, 13.476], [6.276, 8.748, 20.182], [2.496, 2.852, 23.769], [8.984, 0.836, 16.361], [6.016, 3.755, 15.384], [6.038, 9.535, 16.888], [5.035, 8.15, 16.644], [2.47, 0.124, 18.408], [8.847, 4.937, 15.411], [4.343, 4.326, 16.029], [9.715, 8.205, 18.037], [9.547, 5.671, 18.613], [0.35, 6.87, 16.175], [4.285, 8.33, 19.793], [8.686, 9.452, 12.744], [7.756, 3.767, 16.19], [0.735, 8.005, 20.052], [4.205, 1.087, 18.885], [9.97, 9.817, 15.816], [1.312, 3.441, 16.456], [4.291, 4.834, 20.549], [5.528, 9.748, 12.934], [7.279, 4.746, 17.788], [7.93, 7.419, 16.397], [3.056, 2.998, 16.167], [7.282, 1.19, 12.934], [8.5, 7.697, 12.586], [9.504, 8.11, 16.033], [5.793, 0.19, 19.625]]}, "run_times": ["melt and quench of 2 cells with the learned potential PET-MAD, 64 runs (170 atoms): 2,487 to 5,472 s each on 4 vCPUs (AMD EPYC, Intel Xeon).", "r²SCAN relaxation, 128 runs (170 atoms): 121 to 1,749 s each on 16 vCPUs (AMD EPYC, Intel Xeon).", "HSE06 single point, 4 runs (170 atoms): 461 to 986 s each on 16 vCPUs (AMD EPYC, Intel Xeon)."]}